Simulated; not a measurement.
{"formula": "BaCa7", "space_group": "Fm-3m", "property": "Bader charges", "method": {"name": "r²SCAN, with Bader's analysis of the density", "program": "our DFT code", "known_error": "In our tests on over 100 crystals, our DFT code's and VASP's mean charges of an element differed by 0.01 e in the median, and by about 0.3 e at most, in perchlorates, where our DFT code's match a calculation with all the electrons."}, "notes": ["Sites are numbered by element in the order of the structure's list, and are given only where an element's atoms differ by 0.05 e or more.", "A Bader charge is not an oxidation state: in a salt it's usually smaller, and in an alloy it also counts how the atoms share the space.", "Our own script averages the atoms' charges, and gives any maximum of the density on a bond between two like atoms of a non-metal or metalloid to those atoms."], "caution": "Some of these results are doubtful; see the notes after them.", "values": {"mean_charges_e": null}, "structure": {"cell": {"a": 11.376}, "sites": [["Ba", "4a", 0, 0, 0], ["Ca", "4b", 0.5, 0.5, 0.5], ["Ca", "24d", 0, 0.25, 0.25]], "relaxed_in": "r²SCAN", "starting_structure": "a calculated one from the Alexandria database"}, "ground_state": {"method": "r²SCAN", "program": "our DFT code", "energy_above_hull_meV_per_atom": 21, "magnetic_order": "antiferromagnetic"}, "notes_on_the_results": {"notes": ["A run for this analysis departs from the ground state's: a moment differs by 0.35 μB. So one of the two isn't converged, or they are in different states. For that reason its figures, which follow, don't count as the crystal's values.", "Bader charges, in e, as each element's mean: Ba +0.49 and Ca −0.07.", "Where an element's atoms differ, their charges by site are: Ca1 +0.77 and Ca2 −0.30 to −0.12.", "The atoms' regions have mean volumes, in Å³, of: Ba 43.5 and Ca 46.4.", "The remaining notes are on the crystal's structure and ground state.", "DFT often gives a metal weak moments that the real one lacks, so this one's may not be real.", "In its magnetic order, a distortion strains the crystal by up to 1.1%, which is averaged out in the structure that is given."]}, "run_times": {"this_property": ["Our DFT code, r²SCAN single point with Bader charges, 2 runs (16 atoms, 196 k-points, spin-polarised): 70 s to 2.3 min each on 16 vCPUs (AMD EPYC)."]}}